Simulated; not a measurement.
{"formula": "CsTi(C2O4)2·5H2O", "space_group": "P2_1/m", "property": "band gap", "method": {"name": "HSE06, without phonons or spin–orbit coupling", "program": "dft", "known_error": "In our tests on seven magnetic oxides of Ti or V, HSE06's gap was 0.9 to 2.2 eV wider than the measured one."}, "notes": ["HSE06's band edges were sought on its k-mesh, at points where the ground state's bands lie at or near their edges, and where its own levels pointed to a narrower gap. So a place that symmetry doesn't fix is usually taken from those bands, and is only rough.", "Excitations within a partly filled d shell can absorb light far below this gap.", "Coordinates of k are in the reciprocal axes of the conventional cell.", "The remaining notes are on the crystal's structure and ground state.", "r²SCAN+U+rVV10 can choose the wrong magnetic order, or give one to a crystal that really has none.", "A U can give moments to a compound with one d electron that really has none, as it does the metal SrVO₃, and VO₂, whose ions really pair."], "caution": "The crystal's structure or ground state is in some doubt; see the notes after the results.", "structure": {"cell": {"a": 6.222, "b": 11.469, "c": 7.958, "beta": 97.79}, "sites": [["Cs", "2e", 0.0597, 0.25, 0.2168], ["Ti", "2e", 0.3398, 0.25, 0.724], ["H", "4f", 0.0639, 0.678, 0.3724], ["H", "4f", 0.1898, 0.5308, 0.2332], ["H", "4f", 0.2416, 0.5049, 0.428], ["H", "4f", 0.3194, 0.679, 0.0602], ["H", "4f", 0.4649, 0.6817, 0.5553], ["C", "4f", 0.2708, 0.0316, 0.9077], ["C", "4f", 0.3405, 0.5102, 0.7405], ["O", "2e", 0.0191, 0.25, 0.61], ["O", "2e", 0.48, 0.25, 0.5021], ["O", "2e", 0.6447, 0.25, 0.8716], ["O", "4f", 0.1309, 0.5352, 0.341], ["O", "4f", 0.243, 0.5399, 0.0208], ["O", "4f", 0.248, 0.1407, 0.9168], ["O", "4f", 0.3622, 0.6155, 0.7142], ["O", "4f", 0.3708, 0.0729, 0.6404]], "relaxed_in": "r²SCAN+U+rVV10 (U = 1.4 eV on Ti)", "starting_structure": "a measured one from the Crystallography Open Database"}, "values": {"band_gap_eV": 3.04, "gap_type": "direct", "valence_top_at": "near k = (0.22, 0, 0)", "conduction_bottom_at": "near k = (0.22, 0, 0)", "least_direct_gap_eV": 3.04, "sizes_of_the_largest_moments_within_atomic_spheres_μB": {"Ti": 0.73}}, "ground_state": {"method": "r²SCAN+U+rVV10", "program": "dft", "energy_above_hull_meV_per_atom": 39, "band_gap_eV": 2.02, "magnetic_order": "ferromagnetic", "kind_of_order_is_decided_in_this_method": false}, "notes_on_the_results": {"notes": ["Both edges belong to the majority spin.", "The valence bands are as high at Γ, to within 0.01 eV.", "The conduction bands are as low at the zone-boundary point k = (0.5, 0, 0), to within 0.01 eV.", "The remaining notes are on the crystal's structure and ground state.", "Its volume ends 6% smaller than in the measured structure from which it began. The calculation leaves out thermal and zero-point expansion.", "The magnetic order is undecided, since the lowest states are too close to rank with confidence.", "The gap depends on the order: in r²SCAN+U+rVV10 and on the same k-points, another state, with opposed spins and no net moment, has a gap that is 0.08 eV wider."]}, "run_times": {"this_property": ["HSE06 single point with band energies (58 atoms, 20 k-points, bands at 7 k-points, spin-polarised): 57 s on 32 vCPUs (AMD EPYC)."]}}